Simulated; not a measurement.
{"formula": "BaGa2Se4", "space_group": "I422", "property": "relaxed structure and formation energy", "method": {"name": "r²SCAN+rVV10", "program": "dft", "known_error": "On compounds with a large volume per atom in our tests, it missed measured formation enthalpies by 0.06 eV per atom and volumes by 1.7% on average. Its competing phases and elements may have used any of our builds. Put on one zero, their energies agreed within 0.13 meV per atom in nine of ten, but about one magnetic run in fifty ended in another state."}, "notes": ["A learned potential took the relaxation's first steps, and DFT finished it. No distortion of lower symmetry was looked for, except any that an order of spins or orbitals brings, so the crystal may be unstable against one.", "The hull is built from a list of measured and predicted phases of these elements, in the same method. Most of those were relaxed by a learned potential and then loosely by DFT, which in a few left the potential's cell as it was.", "The formation energy is relative to bcc Ba, α-Ga and trigonal Se.", "The gap in r²SCAN+rVV10 is typically 20 to 30% too narrow, by our tests."], "structure": {"cell": {"a": 7.995, "c": 6.242}, "sites": [["Ba", "2a", 0, 0, 0], ["Ga", "4c", 0, 0.5, 0], ["Se", "8j", 0.1636, 0.6636, 0.25]], "relaxed_in": "r²SCAN+rVV10", "before_relaxation": {"source": "a calculated one from the Open Quantum Materials Database", "space_group": "I422", "cell": {"a": 8.156, "c": 6.335}, "sites": [["Ba", "2a", 0, 0, 0], ["Ga", "4c", 0, 0.5, 0], ["Se", "8j", 0.1622, 0.6622, 0.25]]}}, "values": {"formation_energy_eV_per_atom": -1.266, "energy_above_hull_meV_per_atom": 8, "cohesive_energy_eV_per_atom": 3.99, "band_gap_eV": 2.25, "gap_is_direct": false, "least_direct_gap_eV": 2.46, "density_g_per_cm3": 4.93, "volume_Å3_per_atom": 28.5, "magnetic_order": "none", "dimensions_of_bonding": 3, "is_polar": false, "nearest_neighbours_Å": {"Ga–Se": 2.42, "Ba–Se": 3.37}, "neighbours": {"Ba": "8 Se at 3.37 Å", "Ga": "4 Se at 2.42 Å [GaSe₄ tetrahedron, angles 100 to 115°]", "Se": "2 Ga at 2.42 Å (80° apart) and 2 Ba at 3.37 Å"}, "shortest_distances_of_other_pairs_Å": {"Ga–Ga": 3.12, "Ba–Ga": 4.0}, "lowest_mixture_of_other_formulas": [{"formula": "BaGa4Se7", "space_group": "Pc", "share_of_atoms": 0.571, "formation_energy_eV_per_atom": -1.03, "structure_is_from": "the Materials Project"}, {"formula": "Ba2Ga2Se5", "space_group": "Pbca", "share_of_atoms": 0.429, "formation_energy_eV_per_atom": -1.531, "structure_is_by_analogy": true}], "energy_above_that_mixture_meV_per_atom": -21}, "measured": ["Measured on BaGa2Se4 (SrAl2Se4 type, Cccm): density 4.78 g/cm³ (directly measured density)."], "notes_on_the_results": {"notes": ["Through its 8 Se, Ba shares edges with 4 Ga, and corners with 8 Ba and 8 Ga. Through its 4 Se, Ga shares edges with 2 Ba and 2 Ga, and corners with 4 Ba.", "The crystal lies 8 meV per atom above another structure of this formula, one from the Materials Project in space group Cccm. That structure has a formation energy of −1.274 eV per atom and 28.7 Å³ per atom, and is listed with 14 atoms in its primitive cell. On its own mesh of k-points, that structure's gap is 2.2 eV in r²SCAN+rVV10. The Materials Project or the COD lists a sample in that space group.", "The relaxed crystal is itself among the listed phases, one built by analogy with a form of BaGa₂Te₄.", "No moments survive from a start with parallel spins.", "The band gap is indirect, from Γ to the zone-boundary point k = (1, 0, 0). The least direct gap lies at the zone-boundary point k = (1, 0, 0). Here k is in the reciprocal axes of the conventional cell."]}, "run_times": {"relaxation_and_ground_state": ["The learned potential PET-MAD, first guess at the structure, which DFT may not use (7 atoms): 17 s on 4 vCPUs (AMD EPYC).", "r²SCAN+rVV10 single point, 2 runs (7 atoms): 10 s (45 k-points, spin-polarised) and 17 s (192 k-points) on 4 vCPUs (AMD EPYC).", "r²SCAN+rVV10 relaxation (7 atoms, 45 k-points, 5 steps): 11 s on 4 vCPUs (AMD EPYC).", "r²SCAN+rVV10 single point with band energies, 3 runs (7 atoms, 45 k-points): from 10 s (bands at 13 k-points) to 14 s (bands at 36 k-points) on 4 vCPUs (AMD EPYC), summing to 34 s.", "Together these used 5.9 vCPU-minutes."]}}